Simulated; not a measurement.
{"reaction": "[As(C₂H₄NO₂)(OH)₅]⁻ ⇌ [AsO₃(C₂H₄NO₂)]²⁻ + 2 H₂O + H⁺", "what": "Loss of a proton from As(V) with 1 × glycinate, at a net charge of −1", "ligand": {"name": "glycinate", "as_a_neutral_molecule": "C₂H₅NO₂", "SMILES_without_its_movable_protons,_and_with_its_donors_numbered": "[NH2:1]CC([O-:2])=[O:3]"}, "about": "An equilibrium in water at 25 °C and infinite dilution, of the sort that decides what wet etches, cleans and polishes dissolve and keep in solution. A complex here has one central atom, and is given in its lowest form found, with whatever number of bound waters that has. Ions and ligands are crossed to fill series, so many of these species would really precipitate, polymerise or react further, or form too slowly to be seen, and none of that is considered.", "series": ["Loss of a proton from M(V) with 1 × glycinate, at a net charge of −1", "Loss of a proton from As(V) with 1 × L, at a net charge of −1", "Loss of a proton from As(V) with n × glycinate, at a net charge of −1", "Loss of a proton from As(V) with 1 × glycinate, at a net charge of q"], "method": {"solvent": "There are two models of the water, both inside a continuum. The fuller one gives each solute 12 explicit outer waters, beyond any that are bound to its centre. The other has no outer waters. The continuum has no hydrogen bonds, and hydrates small or highly charged ions too weakly, so without outer waters a reaction that neutralises charge is often too favourable by many powers of ten.", "structures": "The learned potential OrbMol-v2, with a cheap continuum and corrections from DFT, searched the number of bound waters, the donors, the protons' places, the shape and the conformation. The lowest forms were then relaxed in B3LYP-D4 by PySCF, in C-PCM water with SMD's radii, with def2-SVP on H to F, def2-TZVP on heavier atoms (less the main groups' f functions), and diffuse functions on N, chalcogens and halogens. They were ranked by their free energy in ωB97M-V, the main method, less 8 kJ/mol for each bound water, which is our estimate of its gain from outer waters. The lowest was given outer waters, as were any close second and any likely form with one or two more bound waters, which may last only among outer ones. The lowest of those was then taken, by that method and the potential's vibrations, or by DFT's own where those were in doubt. It's used in every method. The model with no outer waters uses the form from which that cluster was begun, which needn't be its own lowest. Except under its clusters, a species is described below as it is with no outer waters.", "outer_waters": "The learned potential searched about 250 arrangements of the outer waters on that form, and B3LYP-D4 relaxed the whole of the likeliest cluster in which the solute keeps its protons and ligands. Its vibrations are from one-sided differences of DFT's forces, less the potential's estimate of their anharmonic error. A solute X has the chemical potential of X(H₂O)₁₂, less that of (H₂O)₁₂ at a twelfth of the liquid's concentration. One minimum so stands for the liquid's many arrangements. Bound waters may come off as it relaxes, which leaves more than 12 outer ones, and those further ones are subtracted at water's own chemical potential. The solute's conformation isn't searched again among the waters, so it may keep an inner hydrogen bond that they would really open. A free ligand, or an ion with only water's ligands, usually has the mean of two or three independent searches. Any CCSD(T) value with outer waters is ωB97M-V's, plus what CCSD(T) changes in the reaction without them, in which each proton is for this counted as H₃O⁺ less H₂O. There is none if a species has another form among the waters.", "free_energies": "All methods share the terms for nuclear motion: a rigid rotor with B3LYP-D4's unscaled harmonic vibrations, from differences of its forces, with Grimme's free-rotor entropy for modes under about 100 cm⁻¹. Small imaginary wavenumbers, which waters' nearly free turns often give, count as real. The terms include the spin's multiplicity and the symmetry number, which for a complex and its clusters is that of its donors on the nearest ideal polyhedron, halved if it's chiral and its ligand isn't. A linear complex has the whole molecule's, if that is larger. Other forms, conformers and orbital degeneracy aren't counted. Solutes are at 1 mol/L, and water is the pure liquid.", "energies": "Final energies are single points by PySCF, in the def2-TZVPD basis with density fitting, in SMD's continuum of water at 25 °C, with SMD18's radii for Br and I and at least 2 Å for each metal. Elements past Kr have def2's scalar-relativistic core potentials, and there is no other relativity, no spin–orbit coupling and no counterpoise correction. The second continuum is C-PCM, with 1.2 times the van der Waals radii (1.32 Å for H, and at least 2.4 Å for metals) and no surface tensions. The values in a vacuum are on the same structures. There most ions with two or more negative charges don't bind their last electrons, which only the basis holds in. CCSD(T) is a composite estimate of its basis limit in a vacuum, with ωB97M-V's solvation energy added: Hartree–Fock in quadruple zeta, MP2's correlation extrapolated from triple and quadruple zeta (both by PySCF), and Psi4's DLPNO-CCSD(T) less its local MP2 in triple zeta, with its normal cut-offs, but for a tight one on pairs and looser ones on triples. The bases are jun-cc-pV(n+d)Z for H, B to F and Al to Cl, cc-pwCVnZ for the d block, and aug-cc-pwCVnZ less its highest diffuse shell for the heavier p block, with core potentials from Cu on. The d block's outer cores and the heavier p block's d shells are correlated, and other cores are frozen. On 14 small reactions of ours, the local approximation was 0.014 eV (0.6% of their mean size) from canonical CCSD(T) on average, and at most 0.04 eV (3%), and bound every complex a little too weakly.", "water": "With outer waters, a water molecule's chemical potential is the step from (H₂O)₁₂ to (H₂O)₁₃, by the means of about 16 searches of each. Without them, it's that of one molecule in the continuum, at 55.34 mol/L.", "protons": "With outer waters, the proton's chemical potential is calculated, as the step from (H₂O)₁₂ to H⁺(H₂O)₁₂. Without them it isn't calculated: its hydration free energy is −1112.5 kJ/mol, which Tissandier and colleagues derived from measurements (as given by Kelly, Cramer and Truhlar, J. Phys. Chem. B 111, 408).", "properties": "Charges, spins and Wiberg's bond orders are of ωB97M-V's orbitals in SMD, in intrinsic atomic orbitals that are built on the free atoms' Hartree–Fock orbitals. The frontier levels are that calculation's too, where the lowest empty one is often a diffuse state, and the dipole is about the centre of mass.", "tests": "Of 464 species that were searched again with twice the starts, 13 came out over 14 kJ/mol lower with outer waters, which is 2.5 powers of ten in a constant, and 13 as much higher. The largest fall was 25 kJ/mol. Of 925 searches of outer waters on ions that had several, 1 ended over 25 kJ/mol above their middle one, or the lower of two. Such a stray is left out, but wouldn't be noticed in a complex with a ligand, which nearly always has only one. In 189 reactions with no outer waters, ωB97M-V/def2-QZVPPD was 2.9 kJ/mol from the main method on average (4.2% of their free energies' mean size). In 189 reactions with no outer waters, ωB97M-V by Psi4 was 0.9 kJ/mol from the main method on average (1.3% of their free energies' mean size).", "runs": "The runs below include those on rival forms, whose warnings needn't apply to the forms that are used."}, "results": [{"model": "with 12 outer waters", "equation": "[As(C₂H₄NO₂)(OH)₅]⁻ ⇌ [AsO₃(C₂H₄NO₂)]²⁻ + 2 H₂O + H⁺", "known_error": "Against 183 pKa values of complexes and oxoacids that were measured, or follow from measured constants, ωB97M-V's values with 12 outer waters were 1.6 powers of ten off on average (26% of their mean size), with a mean error of −0.3. The other methods' average misses were: PBE0-D3(BJ) 2.2, r²SCAN-D4 2.6, CCSD(T) 2.1 (on 81). Between like-charged cases that differ only in the ion or the ligand, the 1548 changes were off by 55% of their measured mean size, and 90% of the 1221 of a power of ten or more had the right sign. Within one oxidation state, the 563 changes were off by 80% of their measured mean size, and 85% of the 362 of a power of ten or more had the right sign. The check of ωB97M-V, whose marks were 2 powers of ten, 50% and 85%, was missed. For the 29 with this case's charges, the mean error was +0.0, with a standard deviation of 1.6. For the 3 with this ion, the mean error was +1.3. Too few have this ligand to give an error for those.", "scatter": "Independent searches of one solute's outer waters scatter by about 6 kJ/mol, which here is a standard deviation of about 1.4 in the value.", "pKa": {"ωB97M-V": 9.2, "PBE0-D3(BJ)": 4.5, "r²SCAN-D4": 6.2, "CCSD(T)": 2.7}, "agreement": "The 4 methods agree in sign, and span 6.5, or 71% of ωB97M-V's value. They share the structures and the model of the water, whose errors aren't in that spread."}, {"model": "with no outer waters", "equation": "[As(C₂H₄NO₂)(OH)₅]⁻ ⇌ [AsO₃(C₂H₄NO₂)]²⁻ + 2 H₂O + H⁺", "known_error": "Against 184 pKa values of complexes and oxoacids that were measured, or follow from measured constants, ωB97M-V's values with no outer waters were 3.7 powers of ten off on average (61% of their mean size), with a mean error of −1.6. The other methods' average misses were: PBE0-D3(BJ) 3.7, r²SCAN-D4 3.6, LC-ωPBE-D3(BJ) 3.8, CCSD(T) 4.3 (on 98). Between like-charged cases that differ only in the ion or the ligand, the 1583 changes were off by 91% of their measured mean size, and 87% of the 1256 of a power of ten or more had the right sign. Within one oxidation state, the 564 changes were off by 118% of their measured mean size, and 85% of the 363 of a power of ten or more had the right sign. The check of ωB97M-V, whose marks were 2 powers of ten, 50% and 85%, was missed. For the 29 with this case's charges, the mean error was +2.8, with a standard deviation of 2.9. For the 3 with this ion, the mean error was +4.9. Too few have this ligand to give an error for those.", "pKa": {"ωB97M-V": 7.9, "PBE0-D3(BJ)": 9.7, "r²SCAN-D4": 10.6, "LC-ωPBE-D3(BJ)": 9.7, "CCSD(T)": 3.1}, "agreement": "The 5 methods agree in sign, and span 7.5, or 95% of ωB97M-V's value. They share the structures and the model of the water, whose errors aren't in that spread.", "in_another_continuum": {"ωB97M-V in C-PCM": 14.1}}], "free_energy's_parts_kJ_per_mol": {"ωB97M-V energy in a vacuum": 1930.1, "ωB97M-V SMD solvation": -650.3, "the protons' cited hydration": -1112.5, "B3LYP-D4 nuclear motion, with spin and symmetry": -121.9, "total with no outer waters": 45.4, "ωB97M-V change to the model with outer waters": 6.9, "total with 12 outer waters": 52.3}, "species": [{"species": "[As(C₂H₄NO₂)(OH)₅]⁻", "spin": "singlet", "coordination_number": 6, "shape": "octahedral", "opposite_each_other": ["OH and OH", "OH and OH", "OH and amine N of C₂H₄NO₂"], "bonds_to_the_centre": [{"donor": "amine N of C₂H₄NO₂", "B3LYP-D4_lengths_Å": [2.122], "ωB97M-V_bond_orders": [0.41]}, {"donor": "OH", "B3LYP-D4_lengths_Å": [1.822, 1.823, 1.826, 1.831, 1.85], "ωB97M-V_bond_orders": [0.64, 0.66, 0.64, 0.63, 0.61]}], "ωB97M-V_charges_e": {"As": 2.06, "C₂H₄NO₂": -0.58, "OH, on average": -0.5}, "most_positive_proton": {"on": "O", "ωB97M-V_charge_e": 0.401, "B3LYP-D4_bond_length_Å": 0.97}, "ωB97M-V_levels_eV": {"highest filled": -9.897, "lowest empty": 0.684}, "ωB97M-V_dipole_D": 9.8, "ωB97M-V_SMD_solvation_energy_kJ_per_mol": -320.7, "CCSD_T1_diagnostic": 0.0144, "B3LYP-D4_zero_point_energy_kJ_per_mol": 369.6, "symmetry_number": 4, "searched": {"relaxations by the learned potential": 176, "constitutions ranked by DFT": 20, "forms that DFT began to relax": 9}, "other_forms": [{"form": "[AsO₂(C₂H₄NO₂)(OH)]⁻", "spin": "singlet", "shape": "tetrahedral", "donors": {"amine N of C₂H₄NO₂": 1, "O": 2, "OH": 1}, "free_energy_above_it_with_no_outer_waters_kJ_per_mol": {"ωB97M-V": -1.7, "PBE0-D3(BJ)": -10.2, "r²SCAN-D4": 1.7, "LC-ωPBE-D3(BJ)": -7.0}}], "B3LYP-D4_harmonic_wavenumbers_cm⁻¹": "36 62 132 169 173 187 222 243 248 263 277 296 306 320 334 337 344 369 407 512 531 565 586 588 609 620 630 735 760 909 975 984 997 1024 1056 1077 1173 1196 1256 1320 1365 1404 1455 1558 1594 3066 3157 3233 3462 3532 3778 3780 3786 3789", "B3LYP-D4_atoms_Å": "As 0.000 0.000 0.000; N 1.893 0.921 0.269; C 3.134 0.132 0.376; C 3.572 -0.519 -0.940; O 4.561 -1.286 -0.872; O 2.944 -0.222 -1.999; H 1.767 1.465 1.128; H 1.981 1.607 -0.487; H 3.004 -0.642 1.142; H 3.951 0.795 0.703; O 0.283 0.032 -1.801; O -0.174 -0.010 1.814; O 0.797 -1.633 0.221; O -1.679 -0.683 -0.225; O -0.597 1.750 0.010; H 1.263 -0.029 -1.966; H -0.613 0.812 2.081; H 0.982 -2.005 -0.656; H -1.811 -0.853 -1.171; H -0.674 2.041 -0.913", "forms_compared_with_outer_waters": {"about": "Each is from its own search, and as DFT left it. Their free energies are by ωB97M-V and the learned potential's vibrations, and are unsure by about 10 kJ/mol. ", "forms": [{"form": "[As(C₂H₄NO₂)(OH)₅]⁻", "spin": "singlet", "shape": "octahedral", "donors": {"amine N of C₂H₄NO₂": 1, "OH": 5}, "free_energy_kJ_per_mol": 0}, {"form": "[AsO₂(C₂H₄NO₂)(OH)]⁻", "spin": "singlet", "shape": "tetrahedral", "donors": {"amine N of C₂H₄NO₂": 1, "O": 2, "OH": 1}, "free_energy_kJ_per_mol": 1}]}, "its_clusters_with_outer_waters": [{"hydrogen_bonds_given_to_the_outer_waters": 5, "hydrogen_bonds_taken_from_them": 7, "ωB97M-V_charge_on_them_e": -0.29, "B3LYP-D4_bonds_to_the_centre_Å": {"amine N of C₂H₄NO₂": [2.07], "OH": [1.806, 1.833, 1.84, 1.846, 1.847]}, "ωB97M-V_chemical_potential_less_that_with_no_outer_waters_kJ_per_mol": -14.7}], "the_first_cluster's_B3LYP-D4_atoms_Å": "As 0.000 0.000 0.000; N 1.733 1.122 -0.150; C 3.046 0.477 0.006; C 3.394 -0.530 -1.082; O 4.330 -1.331 -0.833; O 2.765 -0.483 -2.182; H 1.659 1.852 0.580; H 1.679 1.642 -1.044; H 3.097 -0.011 0.986; H 3.826 1.257 -0.019; O 0.094 -0.228 -1.823; O 0.054 0.295 1.808; O 0.944 -1.502 0.334; O -1.596 -0.927 0.062; O -0.902 1.599 -0.209; H 1.040 -0.319 -2.086; H -0.349 1.151 2.025; H 0.799 -2.174 -0.378; H -2.314 -0.276 0.109; H -1.027 1.840 -1.155; O 0.512 -3.517 -1.511; H 1.119 -3.328 -2.265; H -0.387 -3.267 -1.820; O -0.921 3.275 1.875; H -1.628 3.935 1.910; H -1.032 2.791 1.018; O 2.373 -2.879 -3.472; H 3.170 -3.356 -3.152; H 2.516 -1.977 -3.101; O -1.748 -0.147 -3.718; H -1.026 -0.236 -3.036; H -1.326 -0.346 -4.567; O -1.320 2.450 -2.845; H -2.009 3.110 -3.010; H -1.602 1.628 -3.311; O 3.056 1.456 -4.105; H 2.687 1.103 -4.928; H 3.001 0.712 -3.461; O 1.406 2.949 -2.486; H 1.936 2.480 -3.171; H 0.461 2.807 -2.707; O 2.312 4.814 -0.718; H 3.253 4.957 -0.900; H 2.014 4.163 -1.401; O 5.524 -1.506 1.630; H 5.095 -1.431 0.742; H 6.265 -2.114 1.492; O -2.117 -2.630 -2.019; H -1.969 -2.017 -1.256; H -2.141 -2.028 -2.784; O 1.842 3.457 1.666; H 2.029 3.990 0.860; H 0.872 3.533 1.799; O 4.748 -3.670 -2.196; H 4.620 -2.821 -1.701; H 4.625 -4.365 -1.532"}, {"species": "[AsO₃(C₂H₄NO₂)]²⁻", "spin": "singlet", "coordination_number": 4, "shape": "distorted tetrahedral", "bonds_to_the_centre": [{"donor": "amine N of C₂H₄NO₂", "B3LYP-D4_lengths_Å": [2.026], "ωB97M-V_bond_orders": [0.46]}, {"donor": "O", "B3LYP-D4_lengths_Å": [1.672, 1.673, 1.673], "ωB97M-V_bond_orders": [1.06, 1.06, 1.06]}], "ωB97M-V_charges_e": {"As": 2.02, "C₂H₄NO₂": -0.62, "O, on average": -1.13}, "most_positive_proton": {"on": "N", "ωB97M-V_charge_e": 0.362, "B3LYP-D4_bond_length_Å": 1.026}, "ωB97M-V_levels_eV": {"highest filled": -9.647, "lowest empty": 0.918}, "ωB97M-V_dipole_D": 9.79, "ωB97M-V_SMD_solvation_energy_kJ_per_mol": -909.4, "CCSD_T1_diagnostic": 0.0175, "B3LYP-D4_zero_point_energy_kJ_per_mol": 205.9, "symmetry_number": 3, "searched": {"relaxations by the learned potential": 176, "constitutions ranked by DFT": 12, "forms that DFT began to relax": 9}, "B3LYP-D4_harmonic_wavenumbers_cm⁻¹": "28 45 76 161 175 235 272 297 299 317 442 511 583 651 767 808 848 851 909 982 1060 1180 1191 1300 1346 1414 1453 1510 1607 3082 3149 3383 3497", "B3LYP-D4_atoms_Å": "As 0.000 0.000 0.000; N 2.015 -0.192 0.082; C 2.564 -1.517 -0.289; C 2.956 -1.558 -1.776; O 3.058 -0.457 -2.376; O 3.178 -2.698 -2.257; H 2.413 0.503 -0.568; H 2.293 0.076 1.032; H 3.470 -1.709 0.305; H 1.834 -2.304 -0.061; O -0.350 -0.663 -1.494; O -0.144 1.661 0.140; O -0.461 -0.902 1.332", "its_clusters_with_outer_waters": [{"hydrogen_bonds_given_to_the_outer_waters": 2, "hydrogen_bonds_taken_from_them": 10, "ωB97M-V_charge_on_them_e": -0.66, "B3LYP-D4_bonds_to_the_centre_Å": {"amine N of C₂H₄NO₂": [1.977], "O": [1.671, 1.677, 1.679]}, "ωB97M-V_chemical_potential_less_that_with_no_outer_waters_kJ_per_mol": -32.9}], "the_first_cluster's_B3LYP-D4_atoms_Å": "As 0.000 0.000 0.000; N 1.963 -0.094 0.223; C 2.630 -1.251 -0.422; C 2.816 -1.095 -1.935; O 3.054 0.060 -2.384; O 2.773 -2.149 -2.622; H 2.369 0.802 -0.108; H 2.148 -0.132 1.254; H 3.634 -1.352 0.021; H 2.064 -2.161 -0.196; O -0.266 -0.581 -1.544; O -0.316 1.634 0.217; O -0.540 -1.006 1.228; O 2.568 -0.310 2.983; H 3.104 0.434 3.296; H 1.669 -0.158 3.367; O -0.382 0.643 -3.929; H -0.295 0.277 -3.010; H 0.542 0.743 -4.256; O 3.212 2.386 -0.959; H 3.257 1.620 -1.576; H 2.360 2.827 -1.186; O 0.682 3.384 -1.534; H 0.497 4.261 -1.166; H 0.263 2.739 -0.898; O -3.201 -0.853 1.942; H -3.110 -0.640 2.894; H -2.267 -0.903 1.625; O 0.172 -3.214 -2.075; H -0.079 -2.288 -1.832; H 1.119 -3.107 -2.291; O -0.799 -1.746 -5.208; H -1.153 -1.568 -6.092; H -0.734 -0.855 -4.774; O 2.260 0.669 -4.912; H 2.635 0.498 -4.013; H 2.195 -0.240 -5.278; O -0.078 0.092 3.646; H -0.068 1.054 3.420; H -0.276 -0.339 2.767; O -2.616 -0.188 4.663; H -1.665 -0.103 4.400; H -2.647 -0.963 5.244; O -0.035 2.667 2.662; H -0.110 2.303 1.735; H 0.851 3.056 2.708; O 1.990 -2.124 -5.299; H 2.277 -2.150 -4.356; H 1.007 -2.086 -5.267"}], "run_times": ["a search by a learned potential (OrbMol-v2, with a cheap continuum), with single points and forces by B3LYP-D4 in C-PCM water in PySCF, 2 runs (19 to 20 atoms): 462 to 587 s each on 8 vCPUs (AMD EPYC, Intel Xeon).", "relaxation of the likeliest forms by B3LYP-D4 in C-PCM water, in PySCF, 2 runs (16 to 20 atoms): 594 to 715 s each on 8 vCPUs (AMD EPYC, Intel Xeon).", "a search by a learned potential (OrbMol-v2, with a cheap continuum), with single points by B3LYP-D4 in C-PCM water in PySCF (3 atoms): 18 s on 8 vCPUs (AMD EPYC).", "relaxation of the likeliest forms by B3LYP-D4 in C-PCM water, in PySCF (3 atoms): 17 s on 4 vCPUs (AMD EPYC).", "vibrations by B3LYP-D4 in C-PCM water, in PySCF (3 atoms): 5 s on 4 vCPUs (AMD EPYC).", "def2-TZVPD single points in PySCF, in four functionals in SMD water, and in ωB97M-V also in C-PCM and a vacuum, 8 runs (3 to 20 atoms): 11 to 518 s each on 4 vCPUs (AMD EPYC, Intel Xeon).", "vibrations by B3LYP-D4 in C-PCM water, in PySCF, 3 runs (13 to 20 atoms): 169 to 538 s each on 16 vCPUs (AMD EPYC).", "a search of outer waters by a learned potential (OrbMol-v2, with a cheap continuum), 3 runs (49 to 56 atoms): 555 to 737 s each on 32 vCPUs (AMD EPYC, Intel Xeon).", "relaxation with outer waters by B3LYP-D4 in C-PCM water, in PySCF, 3 runs (49 to 56 atoms): 980 to 1,240 s each on 16 vCPUs (AMD EPYC, Intel Xeon).", "def2-TZVPD single points in PySCF, in three functionals in SMD water (56 atoms): 785 s on 32 vCPUs (AMD EPYC).", "def2-TZVPD single points in PySCF, in three functionals in SMD water, 2 runs (49 to 50 atoms): 988 to 1,159 s each on 16 vCPUs (AMD EPYC).", "vibrations with outer waters by B3LYP-D4 in C-PCM water, in PySCF, 5 runs (49 to 56 atoms): 1,479 to 2,644 s each on 32 vCPUs (AMD EPYC, Intel Xeon).", "a search for forms with more bound waters by a learned potential (OrbMol-v2, with a cheap continuum), with single points by B3LYP-D4 in C-PCM water in PySCF (19 atoms): 67 s on 8 vCPUs (AMD EPYC)."]}